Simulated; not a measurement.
{"material": "amorphous Hf₅₉Ta₄₁ oxide", "nominal_atomic_percent": {"Hf": 18.41, "O": 68.8, "Ta": 12.79}, "how_its_cells_were_made": "The learned potential PET-MAD-S 1.6 cooled 6 melts of about 97 atoms (starting temperature 4300 to 4500 K) at 94 to 99 K/ps, with its pressure corrected to DFT's, to 45% of their starting temperature, and then to 300 K in a few ps. VASP, in r²SCAN+rVV10 without spin, then relaxed each glass's atoms and volume at 0 K. Springs kept the hot anions from pairing. So fast a quench leaves more disorder than a real glass has, and the composition may really crystallise or unmix.", "cell": "Number 2 of 6. One cell's values scatter about the glass's.", "atoms_in_the_cell": {"Hf": 18, "O": 66, "Ta": 12}, "structure": {"method": "A learned potential's quench, last relaxed in r²SCAN+rVV10 by our DFT code.", "cubic_cell_side_angstrom": 10.685, "positions_angstrom": {"Hf": [[6.97, 8.12, 9.85], [6.99, 3.02, 10.35], [8.38, 0.38, 7.91], [3.83, 8.11, 5.88], [5.98, 7.86, 2.72], [7.67, 2.5, 5.3], [8.83, 3.77, 2.49], [8.1, 5.69, 4.72], [9.16, 7.04, 7.64], [0.45, 7.65, 10.13], [0.81, 9.76, 7.66], [8.42, 9.25, 5.12], [5.26, 4.47, 3.16], [2.07, 1.53, 5.31], [10.15, 1.85, 10.31], [2.7, 7.21, 2.27], [5.69, 0.24, 10.41], [10.39, 1.11, 3.21]], "O": [[2.53, 6.27, 5.77], [4.3, 4.62, 4.83], [5.55, 1.85, 8.98], [2.55, 7.45, 0.17], [9.06, 10.25, 3.41], [2.02, 5.22, 2.03], [8.09, 7.36, 5.87], [9.07, 7.86, 9.63], [5.0, 6.99, 9.39], [6.5, 9.08, 4.44], [10.33, 5.96, 6.05], [7.21, 6.89, 8.26], [6.55, 6.98, 0.79], [4.5, 6.16, 1.95], [0.38, 7.72, 8.0], [6.36, 6.26, 3.76], [9.23, 5.11, 8.12], [4.04, 10.41, 8.98], [3.88, 3.17, 2.32], [10.49, 8.36, 1.19], [0.6, 5.68, 10.26], [6.91, 9.96, 8.81], [2.19, 3.38, 4.34], [5.32, 6.95, 6.39], [4.03, 7.89, 3.78], [0.28, 0.73, 5.07], [1.8, 8.82, 5.9], [7.13, 3.93, 3.75], [2.75, 2.52, 9.13], [8.03, 8.11, 2.73], [10.68, 3.12, 2.8], [3.46, 4.81, 10.36], [10.15, 8.39, 4.74], [10.0, 0.5, 1.22], [0.09, 3.15, 8.88], [8.26, 1.64, 9.52], [9.13, 5.59, 3.07], [10.3, 0.37, 8.79], [6.44, 1.65, 0.88], [7.51, 0.37, 5.91], [2.52, 9.27, 2.03], [1.78, 4.91, 7.91], [1.2, 2.94, 0.51], [1.22, 7.0, 3.5], [2.18, 0.52, 7.19], [3.87, 0.75, 0.64], [9.36, 9.47, 7.03], [8.61, 2.0, 3.62], [6.21, 4.32, 1.15], [5.07, 9.0, 0.1], [7.55, 9.69, 0.56], [1.76, 1.27, 2.77], [3.67, 2.42, 6.45], [3.29, 8.05, 7.86], [6.19, 4.68, 9.35], [4.68, 9.95, 6.2], [3.54, 0.5, 4.31], [5.83, 1.88, 4.71], [6.92, 4.54, 6.32], [1.13, 3.21, 6.37], [8.88, 2.3, 7.05], [8.87, 3.34, 0.53], [1.62, 9.34, 9.5], [5.17, 10.23, 2.75], [4.25, 4.67, 7.49], [9.18, 3.96, 5.3]], "Ta": [[3.52, 8.6, 9.57], [10.13, 3.86, 7.04], [0.82, 7.27, 5.25], [5.9, 5.58, 7.49], [8.99, 9.35, 1.7], [3.34, 0.17, 2.29], [3.77, 1.48, 8.13], [5.13, 5.6, 0.09], [2.01, 3.45, 2.34], [2.9, 4.4, 6.13], [5.45, 0.05, 4.68], [1.69, 4.27, 9.65]]}}, "density": {"method": "The volume that VASP's r²SCAN+rVV10 gave after the learned potential's quench.", "known_error": "It was 4% from the measured density (root mean square) in 45 oxide glasses and dense films.", "g_per_cm3": 8.77}, "thermal_conductivity": {"method": "Calculated by the harmonic theory of Allen and Feldman, in r²SCAN+rVV10 without spin, by our plane-wave PAW DFT code. That relaxed the cell's atoms again at its volume, to 0.003 eV/Å, and found its force constants by perturbation theory, at 500 eV and Γ. They were interpolated to 4×4×4 wavevectors, with the long-ranged forces of the Born charges. A mode's diffusivity sums its couplings to the others by the heat flux, and we gave that sum's delta function a Gaussian's standard deviation of 1.2 meV, which is four spacings of the lower half of the modes. The modes have Bose–Einstein statistics, and the structure is frozen at every temperature. Anharmonicity, the long free paths of sound waves, any electrons' heat and a film's interfaces are left out.", "known_error": "It usually reads low, and it failed its check on films. For about 55 bulk oxide glasses at room temperature, it gave a median 0.8 of the measured value, and 0.65 to 1.1 for eight in ten. About a quarter of those were measured as diffusivities, which we multiplied by our own heat capacities. For 19 oxide and nitride films the median was 0.8 too, but that range was 0.5 to 1.6, and it predicted the changes between one laboratory's films no better than assuming none. In–Zn and In–Ga–Zn oxides read 0.45 to 0.75, and no oxide of Hf or Zr could be checked. Other temperatures are nearly unchecked, and the cold values can be much lower still, as Si₃N₄'s was at 100 K.", "cautions": ["Some of these results are doubtful; see the notes after them."], "at_300_k_w_per_m_k": 0.788, "along_x_y_and_z_at_300_k_w_per_m_k": [0.83, 0.771, 0.762], "by_temperature_w_per_m_k": {"100 K": 0.394, "150 K": 0.535, "200 K": 0.644, "250 K": 0.727, "300 K": 0.788, "400 K": 0.866, "500 K": 0.91, "600 K": 0.937}, "notes_on_the_results": {"cautions": ["In this cell, some interpolated modes away from Γ are imaginary, and are left out."]}}, "dielectric_response": {"method": "Perturbation theory in r²SCAN+rVV10 by our DFT code, on a shifted 2×2×2 mesh, with the ions' part from the harmonic modes at Γ. One soft mode can dominate that part in a cell.", "known_error": "These weren't themselves checked against measurements. In 356 oxide cells both constants were a median 2% above those of a method in VASP, whose static constant erred by about 25% against measured oxides. That one was 1.6 to 1.8 times too high for five of nine films with much La or Zr, and only 0.4 to 0.6 of the four highest measured constants, those of Nb₂O₅, SrTa₂O₆, LaLuO₃ and a bismuth borate.", "electronic_dielectric_constant": 4.4, "static_dielectric_constant": 20.6, "mean_born_charges_e": {"Hf": 5.13, "O": -2.48, "Ta": 5.93}}, "run_times": ["r²SCAN+rVV10 relaxation, perturbation theory with a field and Allen–Feldman sums in our DFT code (96 atoms): 844 s on 16 vCPUs (AMD EPYC)."]}